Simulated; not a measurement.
{"formula": "Pd3PtAu2", "space_group": "P4/mmm", "property": "optical response and colour of a metal", "method": {"name": "r²SCAN", "program": "dft", "known_error": "In our tests on 21 metals, its reflectance near 633 nm missed the measured one by 4 percentage points in the median, but by 19 to 28 in copper, TiN and AuAl₂, and in an earlier test by 38 in VN."}, "notes": ["The spectrum is that of independent particles, without local fields or spin–orbit coupling. The free electrons' damping isn't calculated, but taken as 0.1 eV. The transitions between bands are smeared by 0.1 eV, and their lifetimes, which would smooth peaks and dips, are left out.", "A reflectance is a flat surface's at normal incidence, and the colour is that of its mirror reflection in daylight. They and ε are means over polarisations. The film is free-standing and has that mean ε, and the sunlight is AM1.5G. The sphere is far smaller than the wavelength, and a value for a range is a mean over photon energy.", "r²SCAN puts the filled d bands of Au too high, so any transitions from them begin too low, in a true metal by some tenths of an eV. These are the figures of the magnetic order that is given, and can change much with that order. The plasma energy and colour can be far off if the moments are false.", "The lowest plasmon is taken as the first energy at which ε₁ rises through zero with an ε₂ under 2, or under 5 if that zero is sharp.", "The remaining notes are on the crystal's structure and ground state.", "The magnetic orders were compared without spin–orbit coupling, which is strong on Pt, and can change which is lowest."], "caution": "The crystal's structure or ground state is in some doubt; see the notes after the results.", "values": {"unscreened_plasma_energy_of_free_electrons_eV": 5.86, "least_unscreened_plasma_energy_over_polarisations_eV": 5.28, "polarisation_of_plasmon_and_onset": "across c", "lowest_plasmon_eV": null, "interband_onset_eV": null, "reflectance_percent": {"450 nm": 58, "550 nm": 64, "633 nm": 68, "650 nm": 69}, "permittivity_at_633_nm": {"ε1": -13, "ε2": 18}, "interband_ε2": {"0.5 eV": 87, "0.75 eV": 65, "1 eV": 41, "1.25 eV": 31, "1.5 eV": 25, "2 eV": 17, "3 eV": 11, "5 eV": 4.7}, "plasmonic_quality_−ε1/ε2_at_633_nm": 0.7, "colour_CIELAB": {"L*": 84, "a*": 1, "b*": 5, "C*": 5}, "sunlight_absorbed_by_an_opaque_piece_percent": 29, "daylight_through_a_10_nm_film_percent": 25, "width_of_hyperbolic_range_eV": 0.0, "absorption_of_a_small_sphere_in_water_um2_per_um3": {"400 to 700 nm": 17, "700 to 1350 nm": 3.6}, "mean_interband_ε2_from_800_to_2500_nm": 46}, "structure": {"cell": {"a": 2.818, "c": 11.944}, "sites": [["Pd", "1a", 0, 0, 0], ["Pd", "2g", 0, 0, 0.34], ["Pt", "1d", 0.5, 0.5, 0.5], ["Au", "2h", 0.5, 0.5, 0.1694]], "relaxed_in": "r²SCAN", "starting_structure": "a calculated one from the Alexandria database"}, "ground_state": {"method": "r²SCAN", "program": "dft", "energy_above_hull_meV_per_atom": 22, "magnetic_order": "ferromagnetic", "kind_of_order_is_decided_in_this_method": false}, "notes_on_the_results": {"notes": ["The free electrons' plasma energy is 5.86 eV (6.1 across c and 5.3 along c). The plasmon is given for light polarised across c, where the crystal conducts best. That polarisation's ε₁ first rises through zero at 7.29 eV, but with an ε₂ of 3.2 that is too damped to count as a plasmon. With such a loss a zero counts only if its width is under a fifth of its energy, and this one's width is more than that energy. That polarisation has no plasmon up to 24 eV.", "For light polarised across c, the ε₂ of the transitions between bands is already over 1 at 0.3 eV, the lowest energy that is looked at, so no onset is given.", "The absorption of a small sphere of it in water has no strong, clear peak between 0.5 and 5 eV, but rises to 100 μm² per μm³ by 5 eV. The sphere's plasmon needs ε₁ near −3.5 and a small ε₂.", "From 6.50 eV to 7.28 eV, ε₁ is negative for one polarisation and positive for another. But to count as hyperbolic it has to be larger in size than ε₂ in both, and no such range is 0.05 eV wide. Within that stretch it comes nearest at 7.00 eV, where ε is −0.22 + 3.4i across c and 0.22 + 3.3i along c.", "The remaining notes are on the crystal's structure and ground state.", "The magnetic order is undecided, since the lowest states are too close to rank with confidence. DFT often gives a metal weak moments that the real one lacks, so this one's may not be real.", "Spin–orbit coupling takes the ground state's density of states at the Fermi level from 0.73 to 0.89 per eV per atom. So large a change may come from a sharp peak, and is then unreliable.", "Spin–orbit coupling takes the ground state's largest spin moment from 0.37 to 0.24 μB."]}, "run_times": {"this_property": ["r²SCAN single point with independent-particle optics (6 atoms, 1,296 k-points, 324-point k-mesh for the optics, 109 bands, k·p interpolation between the k-points, spin-polarised): 2.4 min on 4 vCPUs (AMD EPYC)."]}}